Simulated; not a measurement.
{"formula": "C12H12CoN10O2", "space_group": "P2_1/c", "property": "relaxed structure and formation energy", "method": {"name": "r²SCAN+rVV10", "program": "dft", "known_error": "On molecular and organic crystals with hydrogen in our tests, none with a Hubbard U, it put 14 formation energies 0.1 eV per atom below their measured enthalpies, and made volumes 5% too small, on average. Its competing phases and elements may have used any of our builds. Put on one zero, their energies agreed within 0.13 meV per atom in nine of ten, but about one magnetic run in fifty ended in another state."}, "notes": ["The hull is built from a list of measured and predicted phases of these elements, in the same method. Most of those were relaxed by a learned potential and then loosely by DFT, which in a few left the potential's cell as it was.", "In our tests the cohesive energies of 22 transition metals missed by 0.4 eV per atom on average, and a compound carries its elements' errors in proportion.", "The formation energy leaves out zero-point energy, which matters with so much hydrogen.", "The cohesive energy is relative to free atoms, and not to free molecules.", "An organic compound can lie far above the hull and still keep, since its bonds change only over high barriers.", "The groups are judged by their atoms' distances, and leave out bonds to metals.", "A label such as C1 counts that element's sites, in the structure's order.", "The formation energy is relative to ferromagnetic fcc Co (lower in r²SCAN+rVV10 than its usual form), graphite, O₂ molecules, N₂ molecules and H₂ molecules.", "Our list of phases has no other structure of this formula, so none was compared.", "Without a U, the gap in r²SCAN+rVV10 of a compound with moments on an open d shell can be several times too narrow.", "r²SCAN+rVV10 can choose the wrong magnetic order, or give one to a crystal that really has none."], "caution": "Some of these results are doubtful; see the notes after them.", "values": {"formation_energy_eV_per_atom": -0.095, "energy_above_hull_meV_per_atom": 220, "cohesive_energy_eV_per_atom": 4.94, "band_gap_eV": 1.83, "gap_is_direct": false, "least_direct_gap_eV": 1.85, "density_g_per_cm3": 1.82, "volume_Å3_per_atom": 9.55, "magnetic_order": "antiferromagnetic", "kind_of_order_is_decided_in_this_method": false, "net_moment_μB_per_formula_unit": 0.0, "covalent_groups_of_non_metals_per_formula_unit": {"C6H4N5": 2, "H2O": 2}, "dimensions_of_bonding": 0, "is_polar": false, "nearest_neighbours_Å": {"O–H": 0.99, "C–H": 1.08, "N–N": 1.31, "C–N": 1.33, "Co–N": 2.09}, "neighbours": {"Co": "4 N (2 at 2.09 and 2 at 2.11 Å) and 2 O at 2.11 Å [CoN₄O₂ octahedron, angles 78 to 102°]", "C1": "2 N at 1.33 and 1.34 Å and 1 C at 1.45 Å", "C2": "1 N at 1.35 Å and 2 C at 1.39 and 1.45 Å", "C3": "1 H at 1.09 Å, 1 N at 1.33 Å and 1 C at 1.39 Å (N–C–C 122°)", "C4, C5 and C6": "1 H at 1.08 Å and 2 C at 1.39 Å (C–C–C 118 to 119°)", "O": "2 H at 0.99 and 1.00 Å (107° apart) and 1 Co at 2.11 Å", "N1": "1 C at 1.33 Å and 1 N at 1.34 Å (C–N–N 105°)", "N2": "1 N at 1.33 Å, 1 C at 1.34 Å (N–N–C 106°) and 1 Co at 2.09 Å", "N3 and N4": "2 N at 1.31 to 1.34 Å (108 to 110° apart)", "N5": "2 C at 1.33 and 1.35 Å (119° apart) and 1 Co at 2.11 Å", "H1": "1 O at 1.00 Å, facing 1 N at 1.72 Å (O–H···N 175°)", "H2": "1 O at 0.99 Å, facing 1 N at 1.79 Å (O–H···N 173°)", "H3, H4, H5 and H6": "1 C at 1.08 to 1.09 Å"}, "lowest_mixture_of_other_formulas": [{"formula": "C3H6N6", "space_group": "P2_1/c", "share_of_atoms": 0.608, "formation_energy_eV_per_atom": -0.23}, {"formula": "C", "share_of_atoms": 0.189}, {"formula": "NH4CH2O2N", "space_group": "Ibam", "share_of_atoms": 0.149, "formation_energy_eV_per_atom": -0.731, "structure_is_from": "the Materials Project"}, {"formula": "Co3O4", "space_group": "Fd-3m", "share_of_atoms": 0.047, "formation_energy_eV_per_atom": -1.409, "structure_is_from": "the Materials Project"}, {"formula": "Co", "share_of_atoms": 0.007}], "energy_above_that_mixture_meV_per_atom": 220}, "structure": {"cell": {"a": 7.903, "b": 12.684, "c": 7.132, "beta": 98.76}, "sites": [["Co", "2a", 0, 0, 0], ["C", "4e", 0.0766, 0.22, 0.9535], ["C", "4e", 0.2208, 0.169, 0.8874], ["C", "4e", 0.3275, 0.0075, 0.8129], ["C", "4e", 0.3573, 0.2224, 0.8292], ["C", "4e", 0.4658, 0.055, 0.7478], ["C", "4e", 0.4822, 0.1641, 0.7586], ["O", "4e", 0.1446, 0.0105, 0.2729], ["N", "4e", 0.0421, 0.1778, 0.4651], ["N", "4e", 0.0484, 0.6619, 0.4908], ["N", "4e", 0.1083, 0.6742, 0.9708], ["N", "4e", 0.1627, 0.7301, 0.4436], ["N", "4e", 0.2079, 0.063, 0.8827], ["H", "4e", 0.1102, 0.0698, 0.3505], ["H", "4e", 0.1412, 0.5542, 0.8495], ["H", "4e", 0.3109, 0.5775, 0.3115], ["H", "4e", 0.3627, 0.1923, 0.3376], ["H", "4e", 0.4094, 0.7031, 0.7883], ["H", "4e", 0.4378, 0.5074, 0.8046]], "relaxed_in": "r²SCAN+rVV10", "before_relaxation": {"source": "a measured one from the Crystallography Open Database", "space_group": "P2_1/c", "cell": {"a": 7.999, "b": 12.87, "c": 7.168, "beta": 95.99}, "sites": [["Co", "2a", 0, 0, 0], ["C", "4e", 0.0755, 0.221, 0.9505], ["C", "4e", 0.2203, 0.1718, 0.8825], ["C", "4e", 0.3361, 0.0155, 0.8128], ["C", "4e", 0.3524, 0.2266, 0.8251], ["C", "4e", 0.4715, 0.0653, 0.7508], ["C", "4e", 0.4802, 0.1717, 0.7589], ["O", "4e", 0.1342, 0.0091, 0.2663], ["N", "4e", 0.0437, 0.1788, 0.4624], ["N", "4e", 0.0465, 0.6637, 0.4914], ["N", "4e", 0.1049, 0.6746, 0.9692], ["N", "4e", 0.1587, 0.732, 0.4409], ["N", "4e", 0.2133, 0.0674, 0.8792], ["H", "4e", 0.108, 0.0604, 0.324], ["H", "4e", 0.141, 0.545, 0.826], ["H", "4e", 0.331, 0.5567, 0.3079], ["H", "4e", 0.3552, 0.2012, 0.331], ["H", "4e", 0.4276, 0.7062, 0.7805], ["H", "4e", 0.4434, 0.5273, 0.7963]]}}, "measured": ["Measured at an unlisted temperature: a = 7.999 Å, b = 12.870 Å, c = 7.168 Å and β = 95.99° (Sun et al., Acta Crystallographica E, 2009; COD 2221112). The relaxed volume is 3.7% smaller. In the measured cell, the relaxed fractional coordinates put every atom but H within 0.15 Å of its measured place, and every H within 0.32 Å. A measured place of H is often rough, above all where it was found with X-rays, which hardly see H and put it too near the atom that it is bonded to."], "notes_on_the_results": {"notes": ["DFT reaches this structure both by itself and after a learned potential has taken the relaxation's first steps. No distortion of lower symmetry was looked for, except any that an order of spins or orbitals brings, so the crystal may be unstable against one.", "The strongest bonds, judged by their lengths, form separate CoC₁₂O₂N₁₀H₁₂ groups, and the shortest contact between those is N–H at 1.72 Å. Between atoms other than H it is O–N at 2.72 Å.", "The magnetic order is undecided, since the lowest states are too close to rank with confidence. The spins lie 7.1 Å or more apart and hardly couple, so they would be paramagnetic at all but the lowest temperatures.", "The band gap is indirect, from the zone-boundary point k = (0.5, 0, 0) to the zone-boundary point k = (0, 0.5, 0.5). The least direct gap lies at the zone-boundary point k = (0.5, 0, 0). Here k is in the reciprocal axes of the conventional cell."]}, "run_times": {"relaxation_and_ground_state": ["The learned potential PET-OMat, first guess at the structure, which DFT may not use (74 atoms): 45 s on 4 vCPUs (AMD EPYC).", "r²SCAN+rVV10 single point, 13 runs: from 9 s (74 atoms, 8 k-points, spin-polarised, light settings) to 39 s (148 atoms, 8 k-points, spin-polarised, light settings) on 16 vCPUs, summing to 4.2 min.", "r²SCAN+rVV10 relaxation, 5 runs (74 atoms, spin-polarised): from 14 s (20 k-points, 2 steps) to 1.7 min (12 k-points, 15 steps) on 16 vCPUs, summing to 4.6 min.", "r²SCAN+rVV10 single point with band energies, 2 runs (74 atoms, 60 k-points, spin-polarised): 54 s (bands at 43 k-points) and 84 s (bands at 102 k-points) on 16 vCPUs (AMD EPYC).", "Together these used 3.0 vCPU-hours."]}}